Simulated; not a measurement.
{"formula": "Ca(NH3)2Br2", "space_group": "C2/m", "property": "relaxed structure and formation energy", "method": {"name": "r²SCAN+rVV10", "program": "dft", "known_error": "On molecular and organic crystals with hydrogen in our tests, none with a Hubbard U, it put 14 formation energies 0.1 eV per atom below their measured enthalpies, and made volumes 5% too small, on average. Its competing phases and elements may have used any of our builds. Put on one zero, their energies agreed within 0.13 meV per atom in nine of ten, but about one magnetic run in fifty ended in another state."}, "notes": ["The hull is built from a list of measured and predicted phases of these elements, in the same method. Most of those were relaxed by a learned potential and then loosely by DFT, which in a few left the potential's cell as it was.", "The formation energy leaves out zero-point energy, which matters with so much hydrogen, and in our tests those of compounds rich in N–H bonds lay 0.06 to 0.19 eV per atom below their measured enthalpies.", "A label such as H1 counts that element's sites, in the structure's order.", "The formation energy is relative to fcc Ca, N₂ molecules, H₂ molecules and solid Br₂.", "Our list of phases has no other structure of this formula, so none was compared.", "The gap in r²SCAN+rVV10 is typically 20 to 30% too narrow, by our tests."], "structure": {"cell": {"a": 13.221, "b": 4.265, "c": 6.014, "beta": 96.8}, "sites": [["Ca", "2a", 0, 0, 0], ["N", "4i", 0.1306, 0, 0.327], ["H", "4i", 0.2013, 0, 0.2751], ["H", "8j", 0.1276, 0.1888, 0.4298], ["Br", "4i", 0.3891, 0, 0.19]], "relaxed_in": "r²SCAN+rVV10", "before_relaxation": {"source": "a guess, made by putting other elements into another crystal's structure, and relaxing or resizing it with learned potentials", "space_group": "C2/m", "cell": {"a": 13.521, "b": 4.295, "c": 6.107, "beta": 97.15}, "sites": [["Ca", "2a", 0, 0, 0], ["N", "4i", 0.13, 0, 0.3244], ["H", "4i", 0.1995, 0, 0.2778], ["H", "8j", 0.126, 0.1875, 0.4247], ["Br", "4i", 0.3927, 0, 0.193]]}}, "values": {"formation_energy_eV_per_atom": -0.95, "energy_above_hull_meV_per_atom": 0, "cohesive_energy_eV_per_atom": 3.57, "band_gap_eV": 4.93, "gap_is_direct": true, "least_direct_gap_eV": 4.93, "density_g_per_cm3": 2.31, "volume_Å3_per_atom": 15.31, "magnetic_order": "none", "dimensions_of_bonding": 1, "is_polar": false, "nearest_neighbours_Å": {"N–H": 1.02, "Ca–N": 2.46, "H–Br": 2.59}, "neighbours": {"Ca": "2 N at 2.46 Å (180° apart) and 4 Br at 2.90 Å [CaN₂Br₄ octahedron, angles 85 to 95°]", "N": "3 H at 1.02 Å and 1 Ca at 2.46 Å", "H1": "1 N at 1.02 Å, facing 1 Br at 2.59 Å (N–H···Br 174°)", "H2": "1 N at 1.02 Å, facing 1 Br at 2.68 Å (N–H···Br 157°)", "Br": "1 H at 2.59 Å (bonded to another atom) and 2 Ca at 2.90 Å (Ca–Br–Ca 95°)"}, "lowest_mixture_of_other_formulas": [{"formula": "NH3", "space_group": "P2_13", "share_of_atoms": 0.727, "formation_energy_eV_per_atom": -0.365, "structure_is_from": "the Materials Project"}, {"formula": "CaBr2", "space_group": "R-3m", "share_of_atoms": 0.273, "formation_energy_eV_per_atom": -2.298, "structure_is_from": "Alexandria"}], "energy_above_that_mixture_meV_per_atom": -58}, "notes_on_the_results": {"notes": ["DFT reaches this structure both by itself and after a learned potential has taken the relaxation's first steps. No distortion of lower symmetry was looked for, except any that an order of spins or orbitals brings, so the crystal may be unstable against one.", "Through its 2 N and 4 Br, Ca shares edges with 2 Ca.", "The strongest bonds, judged by their lengths, form chains, and the shortest contact between those is H–Br at 2.59 Å. Between atoms other than H it is N–Br at 3.61 Å.", "The CaBr₂ in the mixture lies 7 meV per atom below a measured form, which is in space group Pnnm (COD 4031227).", "The relaxed crystal is itself among the listed phases, one built by analogy with a form of SrN₂H₆Br₂.", "No moments survive from a start with parallel spins.", "The band gap is direct, at Γ."]}, "run_times": {"relaxation_and_ground_state": ["The learned potential PET-MAD, first guess at the structure, which DFT may not use (11 atoms): 19 s on 4 vCPUs (Intel Xeon).", "r²SCAN+rVV10 single point, 2 runs (11 atoms, spin-polarised): 5 s (48 k-points) and 6 s (64 k-points) on 4 vCPUs (AMD EPYC).", "r²SCAN+rVV10 relaxation, 4 runs (11 atoms): from 6 s (72 k-points, 2 steps) to 14 s (48 k-points, 10 steps) on 16 vCPUs (AMD EPYC), summing to 35 s.", "r²SCAN+rVV10 relaxation (11 atoms, 36 k-points, 5 steps): 6 s on 4 vCPUs (AMD EPYC).", "r²SCAN+rVV10 single point with band energies (11 atoms, 72 k-points, bands at 130 k-points): 6 s on 16 vCPUs (AMD EPYC).", "r²SCAN+rVV10 single point with band energies (11 atoms, 72 k-points, bands at 5 k-points): 9 s on 4 vCPUs (AMD EPYC).", "Together these used 14 vCPU-minutes."]}}